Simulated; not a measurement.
{"formula": "TlDyS2", "space_group": "R-3m", "property": "band gap under pressure", "method": {"name": "r²SCAN+rVV10, from cells of slightly less and more volume with the shape and atoms relaxed, at 0 K", "program": "our DFT code", "known_error": "In our tests of r²SCAN on nine mostly stiff crystals without moments, the gap's dE/d ln V was on average 1.0 eV from the measured one and its dE/dP 7 meV per GPa, though a soft crystal's error per GPa can be many times that; none of those tests used our PAW files with 4f in the core."}, "notes": ["With 4f held in the core, the band edges are those of the other electrons, and the real crystal may have a 4f level between them.", "The slopes leave out spin–orbit coupling, which can change them.", "The remaining notes are on the crystal's structure and ground state.", "Dy is calculated as trivalent, with its 4f electrons held in the core, so their moment and levels are left out. Its PAW file is pslibrary's, regenerated with an added f projector that was set by agreement with VASP.", "The gap in r²SCAN+rVV10 is typically 20 to 30% too narrow, by our tests.", "With spin–orbit coupling a gap in r²SCAN+rVV10 is usually too narrow, so it needn't be nearer the real one than the gap without.", "The ground state's values with spin–orbit coupling are our DFT code's without it, plus the changes that VASP finds in r²SCAN, since our DFT code can't add it with our PAW files that hold 4f electrons in the core."], "caution": "Some of these results are doubtful; see the notes after them.", "values": {"gap_slope_with_pressure_meV_per_GPa": -12.9, "gap_slope_with_log_volume_eV": 0.69, "least_direct_gap_slope_with_log_volume_eV": 4.78, "hydrostatic_bulk_modulus_GPa": 53.4}, "structure": {"cell": {"a": 3.984, "c": 22.374}, "sites": [["Tl", "3a", 0, 0, 0], ["Dy", "3b", 0, 0, 0.5], ["S", "6c", 0, 0, 0.2333]], "relaxed_in": "r²SCAN+rVV10", "starting_structure": "a calculated one from the Materials Project"}, "ground_state": {"method": "r²SCAN+rVV10", "program": "our DFT code", "energy_above_hull_meV_per_atom": 0, "band_gap_eV": 1.72, "band_gap_with_spin_orbit_eV": 1.6, "magnetic_order_without_4f_moments": "none"}, "notes_on_the_results": {"notes": ["With 2% less and more volume (steps of 0.02 in ln V), and the shape and atoms relaxed, the pressure changes by +1.11 and −1.02 GPa, which is a bulk modulus of 53.4 GPa. Each 1% of volume changes a by 0.34% and c by 0.33%.", "The r²SCAN+rVV10 gap changes by −16 meV when squeezed and by +12 meV when stretched, so dE/d ln V is 0.69 eV and dE/dP is −12.9 meV per GPa.", "The least direct gap changes by −99 meV when squeezed and by +92 meV when stretched, so its dE/d ln V is 4.78 eV and its dE/dP is −89.6 meV per GPa.", "A slope of under 1 eV in the volume is within the method's error, so even its sign is unsure.", "The remaining notes are on the crystal's structure and ground state.", "The ground state's band edges weren't searched for again with spin–orbit coupling, so its gap with that may be too wide."]}, "run_times": {"this_property": ["Our DFT code, r²SCAN+rVV10 relaxation in a fixed cell, 5 runs (4 atoms, 400 k-points): from 8 s (1 step) to 14 s (3 steps) on 4 vCPUs (AMD EPYC), summing to 54 s.", "Our DFT code, r²SCAN+rVV10 single point with band energies, 3 runs (4 atoms, 100 k-points): from 6 s to 7 s (both of those: bands at 46 k-points) on 4 vCPUs (AMD EPYC), summing to 19 s.", "Together these used 4.9 vCPU-minutes."]}}